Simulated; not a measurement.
{"formula": "Rb2ReI2Br4", "space_group": "I4/m", "property": "orbital make-up of the electronic states", "method": {"name": "r²SCAN+rVV10, with Löwdin's projections of the states", "program": "our DFT code", "known_error": "In our tests on 61 crystals, our DFT code and VASP agreed within 0.05 eV on a centre and 1 point on a share nine times in ten, but another choice of orbitals often changes a share by 10 to 60% of itself, and typically moves a centre by 0.1 eV, or by 0.3 for an early metal's d and 0.7 for a metal's p."}, "notes": ["Our DFT code projects the states on free atoms' orbitals, made orthogonal by Löwdin's method, and our own script averages over energy, so counts and shares are approximate.", "A shell's centre is the mean energy of the middle 80% of its filled states, over all its element's atoms, and its marks are the means around their 10% and 90% points. Its count includes its share of the bonds, so a formally empty shell has one too.", "Energies are from the valence-band top, and states are counted down to −12 eV, or −17 for Rb 4p, I 5p and Br 4p. A shell may have gaps between its marks, so its centre is a mean and needn't be a level. Weight in a distant band can pull a mark far out, and the centre too.", "The shares of the highest filled and the lowest empty state are means over any states that are degenerate with them. Those within 0.3 eV can differ, since a flatter band nearby can outweigh that state.", "The rest of the states lies in shells that aren't named, such as most elements' outer s, or in no orbital, as between the atoms. Most metals' empty p shells aren't projected on, so their neighbours' counts and shares take in part of that weight.", "These states are calculated without spin–orbit coupling, which would split Br 4p, I 5p, Rb 4p and Re 5d.", "The remaining notes are on the crystal's structure and ground state.", "Without a U, the gap in r²SCAN+rVV10 of a compound with moments on an open d shell can be several times too narrow.", "With spin–orbit coupling a gap in r²SCAN+rVV10 is usually too narrow, so it needn't be nearer the real one than the gap without.", "The magnetic orders were compared without spin–orbit coupling, which is strong on Re, and can change which is lowest.", "r²SCAN+rVV10 can choose the wrong magnetic order, or give one to a crystal that really has none."], "structure": {"cell": {"a": 7.528, "c": 10.949}, "sites": [["Rb", "4d", 0, 0.5, 0.25], ["Re", "2a", 0, 0, 0], ["I", "4e", 0, 0, 0.2498], ["Br", "8h", 0.2093, 0.2612, 0]], "relaxed_in": "r²SCAN+rVV10", "starting_structure": "a calculated one, made by putting other elements into a structure from the Materials Project or the Crystallography Open Database and relaxing it with the learned potential PET-OMat"}, "values": {"filled_shells": {"Rb 4p": {"electrons_per_atom": 6.0, "centre_eV": -10.01, "lower_mark_eV": -10.1, "upper_mark_eV": -10.0}, "Re 5d": {"electrons_per_atom": 5.2, "centre_eV": -2.69, "lower_mark_eV": -4.1, "upper_mark_eV": -0.2}, "I 5p": {"electrons_per_atom": 5.4, "centre_eV": -1.62, "lower_mark_eV": -3.6, "upper_mark_eV": -0.5}, "Br 4p": {"electrons_per_atom": 5.4, "centre_eV": -2.24, "lower_mark_eV": -4.1, "upper_mark_eV": -0.7}}, "shares_within_0.3_eV_of_the_valence_band_top_percent": {"Re 5d": 42, "Br 4p": 33, "I 5p": 23, "the rest": 2}, "shares_within_0.3_eV_of_the_conduction_band_bottom_percent": {"Re 5d": 77, "Br 4p": 13, "I 5p": 6, "the rest": 4}, "shares_of_the_highest_filled_state_percent": {"Br 4p": 50, "Re 5d": 49, "I 5p": 1, "the rest": 1}, "shares_of_the_lowest_empty_state_percent": {"Re 5d": 79, "Br 4p": 14, "the rest": 6}}, "ground_state": {"method": "r²SCAN+rVV10", "program": "our DFT code", "energy_above_hull_meV_per_atom": 9, "magnetic_order": "antiferromagnetic"}, "notes_on_the_results": {"notes": ["The highest energy at which Rb 4p holds most of the states is −9.91 eV, and the next band begins 4.70 eV above that."]}, "run_times": {"this_property": ["Our DFT code, r²SCAN+rVV10 single point with density of states (18 atoms, 48 k-points, 320-point k-mesh for the density of states, spin-polarised): 69 s on 16 vCPUs (Intel Xeon)."]}}